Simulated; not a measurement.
{"formula": "Ba4In6O13", "space_group": "Iba2", "property": "Seebeck coefficient against doping and temperature", "of": {"carriers": "holes"}, "method": {"name": "Boltzmann equation at a constant relaxation time, on r²SCAN's bands with spin–orbit coupling", "program": "The DFT code and BoltzTraP2 26.3.1", "known_error": "In our tests on 18 doped crystals with gaps under 1 eV in r²SCAN, it missed 76 measured coefficients by 24 μV/K in the median, and nine in ten by under 100. Our checks add no k-points between the lines that a note describes, so a value can occasionally be off by several times what they show, above all where many bands cross near an edge, as in a supercell."}, "notes": ["Each mass is that of one parabolic band with as many holes and the same conductivity or Seebeck coefficient. Those are of the holes alone, and count the undoped crystal's own among them.", "While one sign of carrier conducts, the coefficient depends on how the relaxation time changes with energy, and not on its length. The second set of values has scattering in proportion to the density of states, which in doped crystals missed measurements by more, nearly always falling short, and sometimes had the wrong sign.", "The highest power factor is sought among the dopings of 10¹⁷ to 10²¹ per cm³ that give the coefficient the carriers' own sign, and leave the Fermi level within 0.5 eV of the gap.", "Doping only moves the Fermi level in the static crystal's bands, which is crude at 10²¹ per cm³. Phonon drag and polarons are left out, and whether the crystal can be so doped or so heated isn't calculated.", "The remaining notes are on the crystal's structure and ground state.", "The gap of an oxide of Zn, Cd, In or tetravalent Sn in r²SCAN is often half the real one."], "caution": "Some of these results are doubtful; see the notes after them.", "values": {"net_doping_per_cm3": [1e+18, 1e+19, 1e+20, 1e+21], "seebeck_coefficient_microvolt_per_K": {"300 K": [501, 303, 110, 14], "600 K": [561, 363, 166, 25], "900 K": [499, 397, 201, 41]}, "seebeck_coefficient_with_scattering_by_density_of_states_microvolt_per_K": {"300 K": [498, 299, 105, 3], "600 K": [553, 355, 158, -5], "900 K": [254, 381, 187, -2]}, "seebeck_coefficient_by_axis_microvolt_per_K": {"a": {"300 K": [500, 302, 108, 13], "600 K": [559, 361, 164, 19], "900 K": [519, 395, 198, 33]}, "b": {"300 K": [null, null, null, null], "600 K": [null, null, null, null], "900 K": [-758, null, null, null]}, "c": {"300 K": [502, 304, 111, 14], "600 K": [563, 365, 168, 29], "900 K": [533, 400, 203, 46]}}, "conductivity_over_relaxation_time_1e18_per_ohm_m_s": {"300 K": [0.041, 0.41, 4.0, 28], "600 K": [0.039, 0.39, 3.8, 27], "900 K": [0.042, 0.38, 3.7, 26]}, "conductivity_over_relaxation_time_by_axis_1e18_per_ohm_m_s": {"a": {"300 K": [0.057, 0.57, 5.5, 34], "600 K": [0.054, 0.53, 5.2, 34], "900 K": [0.055, 0.51, 4.9, 32]}, "b": {"300 K": [null, null, null, null], "600 K": [null, null, null, null], "900 K": [0.0027, 0.00028, null, null]}, "c": {"300 K": [0.067, 0.66, 6.5, 49], "600 K": [0.065, 0.65, 6.4, 48], "900 K": [0.068, 0.62, 6.1, 46]}}, "undoped_seebeck_coefficient_microvolt_per_K": {"600 K": -289, "900 K": -196}, "undoped_seebeck_coefficient_with_scattering_by_density_of_states_microvolt_per_K": {"600 K": -674, "900 K": -446}, "undoped_seebeck_coefficient_by_axis_microvolt_per_K": {"a": {"600 K": -162, "900 K": -111}, "b": {"600 K": -854, "900 K": -612}, "c": {"600 K": -101, "900 K": -60}}, "undoped_conductivity_over_relaxation_time_1e18_per_ohm_m_s": {"600 K": 0.00082, "900 K": 0.023}, "undoped_conductivity_over_relaxation_time_by_axis_1e18_per_ohm_m_s": {"a": {"600 K": 0.00091, "900 K": 0.026}, "b": {"600 K": 0.00054, "900 K": 0.015}, "c": {"600 K": 0.001, "900 K": 0.029}}, "undoped_carriers_of_each_sign_per_cm3": {"600 K": 6400000000000000.0, "900 K": 1.9e+17}, "fermi_level_below_the_valence_band_top_eV": {"300 K": [-0.1, -0.04, 0.05, 0.45], "600 K": [-0.23, -0.11, 0.03, 0.44], "900 K": [-0.38, -0.21, 0.0, 0.43]}, "conductivity_mass_in_electron_masses": {"300 K": [0.69, 0.69, 0.7, 1.0], "600 K": [0.71, 0.72, 0.73, 1.0], "900 K": [0.75, 0.75, 0.77, 1.1]}, "seebeck_mass_in_electron_masses": {"300 K": [1.1, 1.0, 0.87, 0.45], "600 K": [0.85, 0.84, 0.77, 0.42], "900 K": [0.74, 0.74, 0.7, 0.45]}, "highest_power_factor_over_relaxation_time_1e10_W_per_m_K2_s": {"300 K": 5.6, "600 K": 11, "900 K": 15}, "doping_at_that_power_factor_per_cm3": {"300 K": 5e+19, "600 K": 1e+20, "900 K": 1e+20}, "seebeck_coefficient_at_that_power_factor_microvolt_per_K": {"300 K": 169, "600 K": 170, "900 K": 172}, "gap_of_these_bands_eV": 0.88}, "structure": {"cell": {"a": 11.88, "b": 21.009, "c": 5.822}, "sites": [["Ba", "8c", 0.1234, 0.3362, 0], ["Ba", "8c", 0.1313, 0.1559, 0.007], ["In", "8c", 0.1061, 0.4523, 0.5023], ["In", "8c", 0.124, 0.2471, 0.5014], ["In", "8c", 0.1284, 0.0368, 0.5635], ["O", "4a", 0, 0, 0.2895], ["O", "8c", 0.0035, 0.2404, 0.7581], ["O", "8c", 0.0774, 0.4545, 0.8696], ["O", "8c", 0.117, 0.3547, 0.4813], ["O", "8c", 0.1322, 0.1319, 0.4981], ["O", "8c", 0.2195, 0.0351, 0.8968], ["O", "8c", 0.2492, 0.2472, 0.2497]], "relaxed_in": "r²SCAN", "starting_structure": "a calculated one from the Materials Project"}, "ground_state": {"method": "r²SCAN", "program": "dft", "energy_above_hull_meV_per_atom": 32, "magnetic_order": "none"}, "notes_on_the_results": {"notes": ["The undoped crystal's own electrons and holes change the coefficient by 10 μV/K or more up to 10¹⁸ per cm³ at 900 K, and the second set's often at heavier doping and lower temperature too. Those values hang on the gap, and on giving electrons and holes the same relaxation time. r²SCAN usually makes a gap too narrow. HSE06 gives these bands a gap of 1.65 eV.", "The bands have a gap of 0.88 eV, against a gap of 0.88 eV without spin–orbit coupling.", "Within 0.3 eV of their top, the valence bands have maxima at the zone-boundary point k = (0, 1, 0) (one valley). Here k is in the reciprocal axes of the conventional cell. Valleys with a barrier of under 15 meV between them count as one. Where two bands cross, the interpolation can make the crossing look like a valley.", "The sums count the calculated bands' states within 1.2 eV of the band edges, with BoltzTraP2's limit on the Fermi function's argument (fd._FD_XMAX) set to 60. For the second set, our script finds the mean squared velocity at each energy in bins of 0.005 meV, on up to eight randomly shifted k-meshes.", "BoltzTraP2 interpolated the bands from 301 k-points that symmetry leaves distinct, and misses further points near the edges by about 1 meV. The crystal's lattice planes lie up to 10.5 Å apart, so each k-point near a band edge was put on a line of 16 across the zone, at right angles to those planes. As a check, the sums were repeated with lines of half as many, and with a Fourier series that is smoother from one line to the next, each time with other random shifts. That changes the given tables of Seebeck coefficients and conductivities by 3% or less, with a coefficient's size taken as at least 86 μV/K and at most 500. Any that it changes by over 5%, or doesn't give, is null, as is an axis's coefficient wherever its conductivity is. So is any mass or power factor that rests on one, or itself changes by over 10%, or whose best doping isn't settled.", "The undoped values hang on the gap, and the coefficient above all on the assumption that electrons and holes have the same relaxation time. At 600 K they hold only for a perfect crystal, since a real one's defects can outnumber so few carriers. At 300 K so few carriers cross the gap that they aren't given.", "The values without an axis are for grains of all orientations side by side. It can conduct under 5% as well along b as it does at best, so the coefficient there is of little use, and a few carriers of the other sign can set it."]}, "run_times": {"this_property": ["r²SCAN+SOC single point with band energies, 3 runs (46 atoms, 45 k-points): from 2.8 min (bands at 19 k-points) to 5.2 min (bands at 65 k-points) on 16 vCPUs (AMD EPYC), summing to 12 min.", "r²SCAN+SOC single point with band energies, 2 runs (46 atoms, 45 k-points): 6.8 min (bands at 94 k-points) and 13 min (bands at 93 k-points) on 16 vCPUs (Intel Xeon).", "BoltzTraP2, band interpolation and Boltzmann transport, 3 runs (46 atoms, 22 bands): from 13 s (163 irreducible k-points) to 21 s (301 irreducible k-points) on 4 vCPUs (AMD EPYC), summing to 49 s.", "BoltzTraP2, band interpolation and search for valleys (46 atoms, 22 bands, 120 irreducible k-points): 2 s on 4 vCPUs (AMD EPYC).", "Together these used 8.7 vCPU-hours."]}}